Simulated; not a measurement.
{"formula": "CuCrO2", "space_group": "R-3m", "property": "the elastic constants, and the bulk, shear and Young's moduli", "method": {"name": "small strains, starting from the crystal as relaxed in r²SCAN", "program": "our DFT code", "run_in": "r²SCAN", "as_run": ["Our DFT code strained the relaxed crystal, in r²SCAN."], "by_quantity": ["bulk modulus: r²SCAN, Hill's mean"], "in_general": "The cell is strained slightly along each independent direction, its atoms are relaxed, and the elastic constants are read from the stresses, in the ground state's own method and magnetic order. The moduli are Hill's means for a dense polycrystal at 0 K. They say how a perfect crystal gives at first, and nothing of when it yields or breaks. Our DFT code, VASP or ABINIT gives the forces and stresses, and our own scripts fit the constants to them. Outside our DFT code they also relax the atoms, and they correct VASP's stress for its cutoff."}, "notes": ["Our DFT code strained the relaxed crystal, in r²SCAN."], "structure": {"cell": {"a": 2.959, "c": 17.124}, "sites": [["Cu", "3a", 0, 0, 0], ["Cr", "3b", 0, 0, 0.5], ["O", "6c", 0, 0, 0.1073]], "relaxed_in": "r²SCAN", "starting_structure": "a measured one from the Crystallography Open Database"}, "values": {"bulk_modulus_in_GPa": 173, "shear_modulus_in_GPa": 60, "Young's_modulus_in_GPa": 161}, "notes_on_the_results": {"notes": ["Elastic constants in GPa (atoms relaxed under strains of about 1%, x along a and y in the plane of a and b, averaged over magnetic domains): C₁₁ = 236, C₁₂ = 82.1, C₁₃ = 139, C₃₃ = 498, C₄₄ = 32.3, C₁₄ = −4.1.", "A polycrystal, by Hill's mean: bulk modulus 173 GPa, shear modulus 60.0 GPa, Young's modulus 161 GPa, Poisson's ratio 0.34."]}, "run_times": {"this_calculation": ["Our DFT code, r²SCAN relaxation in a fixed cell for the elastic constants, 9 runs (16 atoms, 120 k-points, spin-polarised): from 17 s (1 step) to 2.4 min (6 steps) on 16 vCPUs, summing to 9.7 min."]}}